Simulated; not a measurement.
{"molecule": "SbMe2(NiPr2)", "what": "The cross section and rate for the ionisation of (diisopropylamido)dimethylantimony by electrons, with its polarisability, in the gas", "formula": "C8H20NSb", "ligands": {"Me": "methyl", "NiPr2": "diisopropylamido"}, "about": "Each species is calculated as one molecule in vacuum, in its lowest form found. Molecules are chosen to fill series, and some have never been made.", "series": ["The ions of MMe2(NiPr2), in the gas", "The ions of Sb(NiPr2)X2, in the gas", "The ions of SbMe2X, in the gas"], "method": {"structure": "The lowest form found of the neutral, a singlet, from starts that the learned potential OrbMol-v2 proposed. It was relaxed in ωB97X-D3(BJ), in PySCF.", "cross_section": "The binary-encounter-Bethe (BEB) model of Kim and Rudd (Phys. Rev. A 50, 3954), a formula with no fitted constant, on the binding and kinetic energies of Hartree–Fock orbitals from PySCF 2.15.1. Those are in def2-TZVP. The level with the largest share (93%) of the orbital that ωB97X-D3(BJ)'s ion lacks is moved to ωB97M-V's vertical ionisation energy, as is any that lies above that, and the others keep Hartree–Fock's energies, which are often too deep. The rates depend strongly on those levels, so they're rougher than the peak. It's the total over all the ions that a collision gives, but leaves out excitation followed by autoionisation. Orbitals of like energies are listed together. Atoms beyond Ne have that basis uncontracted, and SBKJC core potentials, after Huo and Kim (Chem. Phys. Lett. 319, 576). Ionisation from those cores is left out.", "on_G₀W₀'s_levels": "The same sum, on ωB97X-D3(BJ)'s orbitals in that basis, with their binding energies from PySCF's G₀W₀ (density-fitted, by analytic continuation), and with no level moved. Each estimates a band of the photoelectron spectrum, without spin–orbit coupling, though beyond about 20 eV a real band often breaks up into satellites. Levels that DFT puts deeper than 40 eV only keep DFT's energies, and are marked so. A level's make-up is Löwdin's, in the free atoms' orbitals.", "dipole_and_polarisability": "ωB97M-V without its VV10 term, in PySCF, with all electrons in x2c-TZVPPall and diffuse functions. The polarisability is the electronic part alone, from the dipole in small static fields."}, "checks_against_measurements": ["On 13 measured peak cross sections of main-group molecules (etchants, CO2 and halides of Si, Ga, Ge and Sn), BEB on Hartree–Fock's levels is off by a mean of 1.54 Å² (20.6%), and it misses the limits that were set beforehand (20% in values, 50% in their differences, and 85% of those with the right sign). Its mean signed error is -9.8%, and its largest is 3.71 Å². Its differences between related molecules are 38% off, and 10 of the 11 that are clearly not zero have the right sign. On those 13, BEB on G₀W₀'s levels is off by 22.7%, and misses the limits too. On 7 more (alcohols, oxides of nitrogen and C2H2), which are too few to judge, the two are off by 12.5% and 20.6%, or 16.1% and 19.5% with a rough value for SiMe4.", "The rates, and the cross sections away from the peak, aren't checked.", "On 240 measured photoelectron bands up to 20 eV, of 50 small closed-shell molecules with no metal (matched in order), G₀W₀ is off by a mean of 0.24 eV (1.6%) and at most 1.0 eV, which passes the limit of 3% that was set beforehand. On 58 measured first bands of closed shells, many with heavy atoms, G₀W₀ is off by a mean of 0.15 eV (1.3%) and at most 0.5 eV, which passes the limit of 3% that was set beforehand. Radicals' aren't checked.", "On 16 measured polarisabilities (of hydrides, halides, three metallocenes and OsO4), ωB97M-V is off by a mean of 0.31 Å³ (3.6%), which passes the limit of 6% that was set beforehand, as do its trends. It had no case like this one, so this counts as unchecked."], "vertical_ionisation_energy_eV": {"ωB97M-V": 7.37, "PBE0-D3(BJ)": 7.17, "r²SCAN-D4": 7.08, "B2GP-PLYP-D3(BJ)": 7.34}, "Hartree–Fock_orbitals_[binding_eV,kinetic_eV,electrons]": [[8.7, 19.3, 2], [8.9, 44.3, 2, "moved to the ionisation energy"], [11.3, 27.2, 2], [11.6, 33.5, 2], [12.6, 34.2, 2], [12.8, 33.8, 2], [13.4, 31.0, 4], [13.7, 32.5, 2], [14.4, 27.3, 4], [14.7, 26.4, 4], [15.2, 25.8, 8], [16.0, 27.8, 4], [16.6, 24.8, 2], [17.3, 24.9, 2], [18.3, 27.3, 2], [20.6, 31.3, 2], [22.1, 35.0, 2], [25.1, 34.2, 6], [25.7, 31.5, 2], [26.7, 37.3, 2], [28.6, 36.1, 2], [32.4, 43.0, 2], [305.3, 435.9, 16], [422.3, 601.9, 2]], "BEB_cross_section_Å²": {"8 eV": 0.135, "10 eV": 0.917, "12 eV": 1.91, "15 eV": 4.29, "20 eV": 10.7, "30 eV": 19.9, "50 eV": 27.4, "70 eV": 28.8, "100 eV": 27.7, "200 eV": 21.7, "500 eV": 12.6, "1000 eV": 7.57}, "its_peak": {"eV": 72, "Å²": 28.8}, "BEB_rate_coefficient_for_Maxwellian_electrons_m³_per_s": {"kT = 2 eV": {"value": 1.1e-15, "with_the_methods'_highest_and_lowest_ionisation_energies": [1.1e-15, 1.3e-15]}, "kT = 3 eV": {"value": 7.2e-15, "with_the_methods'_highest_and_lowest_ionisation_energies": [7.2e-15, 7.6e-15]}, "kT = 5 eV": {"value": 4.1e-14, "with_the_methods'_highest_and_lowest_ionisation_energies": [4.1e-14, 4.2e-14]}, "kT = 10 eV": {"value": 2e-13, "with_the_methods'_highest_and_lowest_ionisation_energies": [2e-13, 2.1e-13]}}, "on_G₀W₀'s_levels": {"G₀W₀_levels_[binding_eV,kinetic_eV,electrons,make-up]": [[7.7, 46.6, 2, "68% N 2p, 22% C 2p"], [8.5, 20.6, 2, "53% Sb 5p"], [10.7, 30.5, 4, "52% C 2p"], [11.7, 34.5, 2, "54% C 2p, 35% H 1s"], [12.0, 34.4, 2, "72% C 2p, 26% H 1s"], [12.6, 32.3, 6, "55% C 2p, 31% H 1s"], [13.6, 27.9, 6, "60% C 2p, 37% H 1s"], [13.9, 26.9, 4, "63% C 2p, 33% H 1s"], [14.2, 26.0, 6, "58% C 2p, 34% H 1s"], [14.7, 28.1, 4, "63% C 2p, 24% H 1s"], [15.4, 26.3, 2, "63% C 2p, 22% H 1s"], [15.9, 25.1, 2, "56% C 2p"], [16.7, 29.6, 2, "48% C 2p, 20% H 1s"], [18.3, 29.9, 2, "27% C 2p, 21% H 1s"], [19.7, 35.7, 2, "30% C 2s, 28% H 1s"], [21.9, 35.3, 4, "50% C 2s, 37% H 1s"], [22.3, 34.1, 4, "46% C 2s, 33% H 1s"], [23.1, 35.8, 2, "39% C 2s, 23% H 1s"], [24.8, 36.9, 2, "61% C 2s, 21% H 1s"], [27.3, 43.3, 2, "35% N 2s, 34% C 2s"], [279.4, 435.5, 16, "99% C 1s", "DFT's"], [391.3, 601.4, 2, "100% N 1s", "DFT's"]], "BEB_cross_section_Å²": {"8 eV": 0.056, "10 eV": 0.83, "12 eV": 2.02, "15 eV": 5.41, "20 eV": 12.9, "30 eV": 23.2, "50 eV": 30.9, "70 eV": 32.2, "100 eV": 30.8, "200 eV": 23.8, "500 eV": 13.7, "1000 eV": 8.24}, "its_peak": {"eV": 69, "Å²": 32.2}, "BEB_rate_coefficient_for_Maxwellian_electrons_m³_per_s": {"kT = 2 eV": 1.2e-15, "kT = 3 eV": 8.2e-15, "kT = 5 eV": 4.8e-14, "kT = 10 eV": 2.4e-13}, "agreement": "Its first level, at 7.69 eV, is 4% above ωB97M-V's vertical ionisation energy. Its peak is 12% above that on Hartree–Fock's levels, and its rate at kT = 3 eV is 14% above theirs."}, "in_ωB97M-V": {"dipole_moment_D": 0.54, "mean_polarisability_Å³": 22.5}, "atoms_in_ωB97X-D3(BJ)_Å": "Sb 0.000 0.000 0.000; C 0.106 -1.591 1.434; H -0.630 -2.377 1.213; H -0.101 -1.186 2.437; H 1.114 -2.029 1.435; C -2.122 0.209 0.164; H -2.370 0.655 1.140; H -2.488 0.874 -0.630; H -2.628 -0.763 0.083; C 0.945 0.506 -3.307; C 1.057 -0.883 -2.672; C 2.461 -1.118 -2.100; N -0.004 -1.099 -1.687; C -0.796 -2.322 -1.792; C -1.693 -2.310 -3.036; C 0.043 -3.605 -1.714; H -0.049 0.641 -3.759; H 1.712 0.655 -4.084; H 1.083 1.293 -2.546; H 0.903 -1.620 -3.478; H 2.543 -2.122 -1.657; H 3.235 -1.018 -2.879; H 2.687 -0.378 -1.312; H -1.470 -2.332 -0.920; H -2.332 -1.414 -3.034; H -1.097 -2.300 -3.962; H -2.339 -3.203 -3.067; H -0.606 -4.497 -1.719; H 0.645 -3.621 -0.793; H 0.728 -3.692 -2.572", "run_times": ["ωB97X-D3(BJ) relaxations of a neutral species, with its vibrations, and its single points in four functionals and with spin–orbit coupling, and its ions at that structure, its Hartree–Fock orbitals and its dipole in small fields, in PySCF (30 atoms): 1,442 s on 16 vCPUs (AMD EPYC).", "ωB97X-D3(BJ) single points of a neutral and its cation, with the neutral's Hartree–Fock orbitals and G0W0 levels, in PySCF (30 atoms): 168 s on 16 vCPUs (AMD EPYC)."]}